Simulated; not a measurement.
{"molecule": "RuH2(CO)3", "what": "How tricarbonyldihydridoruthenium ionises, takes up an electron and breaks into ions, in the gas", "formula": "C3H2O3Ru", "ligands": {"CO": "carbonyl"}, "about": "Each species is calculated as one molecule in vacuum, in its lowest form found. Molecules are chosen to fill series, and some have never been made.", "series": ["The ions of Ru(CO)3X2, in the gas", "The ions of RuHₙ(CO)3, in the gas", "The ions of RuH2(CO)ₙ, in the gas", "Ions by the loss of X from Ru(CO)3X2, in the gas", "Ions by the loss of H from RuH2(CO)ₙ, in the gas", "Ions by the loss of CO from Ru(CO)3X2, in the gas", "Ions by the loss of CO from RuHₙ(CO)3, in the gas", "Ions by the loss of CO from RuH2(CO)ₙ, in the gas"], "method": {"program": "PySCF 2.15.1, with density fitting. Our own code converges most of its orbitals, by direct minimisation, moves the atoms, and does some of its sums in a faster order.", "structures": "Relaxed in ωB97X-D3(BJ) and def2-TZVP (def2-SVP on C and H past 12 atoms), with core potentials beyond Kr, and with diffuse s and p functions for an anion. Differences of its forces gave the harmonic vibrations. Hirshfeld's charges and spins rest on spherical, spin-restricted Hartree–Fock atoms in their ground configurations, with fractional fillings.", "search": "A neutral's shapes, conformers and spins were searched with the learned potential OrbMol-v2, and then with DFT. Each ion was relaxed in its likely spins, first in def2-SVP, from the neutral's structure, from forms that the potential proposed and, with up to 8 atoms, from stretched and bent ones. It's the lowest form that any start reached, even if its bonds changed. Other isomers weren't searched for, and may lie lower.", "energies": "Differences of single points on those structures, with all electrons and scalar relativity (X2C), in x2c-TZVPPall with diffuse s, p and d functions (on H, x2c-TZVPall with a diffuse s). Each electronic state is the lowest found in ωB97X-D3(BJ), and the other methods start from it. Open shells are unrestricted, and so is a singlet where that was found to lower it. The main method is ωB97M-V, whose VV10 term is added after convergence, and B2GP-PLYP is a double hybrid. Each species has the spin that is lowest in ωB97M-V, unless all three other functionals put another lower. PBE0, and r²SCAN more so, tend to spread a hole or an extra electron too widely, which makes such ions too stable. An anion counts only if it holds its electron, in ωB97M-V and at its own structure, since the energy of one that doesn't depends on the basis.", "CCSD(T)": "On BHandHLYP's determinant of the same state, in x2c-QZVPPall with diffuse s to f functions (on H, x2c-TZVPPall with diffuse s and p). The empty orbitals are cut to the natural ones with fillings over about 10⁻⁴, and MP2 adds the rest. The valence is correlated, with the outer core of groups 1 to 12 and the filled d shell of groups 13 and 14. It isn't extrapolated to a complete basis.", "shared_terms": "Every method's value includes the same spin–orbit shift, from two-component X2C with Boettger's screening, in a split-valence basis, with 30% exact and 70% non-collinear Slater exchange, whose spin part is scaled where a transition metal's spin would otherwise change. In tests that scaling itself lowered a state by up to 0.14 eV (2% of an ionisation energy), and which states had it isn't recorded. The shift can also miss much of a degenerate level's lowering, which matters most in small radicals of heavy metals. Adiabatic values and thresholds are for 0 K, with the same unscaled zero-point energies. Vertical ones have none. An affinity is positive where the anion lies below the neutral.", "neutrals_whose_search_was_refined_in_PBE0-D3(BJ)_in_dft": ["RuH2(CO)3", "CO"]}, "checks_against_measurements": ["On 24 measured vertical ionisation energies of transition metals' compounds (d⁰ and d¹⁰ halides and oxides, metallocenes and two carbonyls), ωB97M-V is off by a mean of 0.22 eV (2.3%), which passes the limit of 5% that was set beforehand, as do its trends. It had no case like this one, so this counts as unchecked.", "On 23 measured adiabatic ionisation energies of transition metals' compounds (small oxides, carbonyls, Cp compounds and three monofluorides), ωB97M-V is off by a mean of 0.22 eV (2.9%), which passes the limit of 5% that was set beforehand, as do its trends. It had no case like this one, so this counts as unchecked.", "On 36 measured adiabatic electron affinities of transition metals' compounds (mostly oxides and carbonyls, with only two halides), ωB97M-V is off by a mean of 0.20 eV (9.8%), which passes the limit of 12% that was set beforehand, as do its trends. It had no case like this one, so this counts as unchecked.", "On 14 measured vertical detachment energies (two thirds of them of metal halides' closed-shell anions), ωB97M-V is off by a mean of 0.13 eV (2.7%), but that is too few to judge. It gave no value for 1 more. Its mean signed error is -2.0%, and its largest is 0.22 eV. Its differences between related molecules are 17% off, and 5 of the 5 that are clearly not zero have the right sign. The other methods' mean errors are PBE0-D3(BJ) 11.1% on 14, r²SCAN-D4 15.0% on 14, B2GP-PLYP-D3(BJ) 5.4% on 14, CCSD(T) 1.2% on 14.", "On 16 measured thresholds of dissociative ionisation (of halomethanes, three hydrides and three carbonyls), ωB97M-V is off by a mean of 0.25 eV (2.1%), which passes the limit of 3% that was set beforehand, as do its trends. It had no case like this one, so this counts as unchecked.", "Vertical affinities and the other thresholds have no check of their own."], "check_of_the_search": "120 of these molecules, of up to 25 atoms, were drawn at random and calculated again from other starts, with twice the search. Of 63 main-group ones, 59 kept their ionisation energies and adiabatic affinity within 0.05 eV (about 0.5% of an ionisation energy), and in 1 a value changed by over 0.2 eV or only one search found the ion. Of 57 with a transition metal, 54 kept their ionisation energies and adiabatic affinity within 0.05 eV (about 0.5% of an ionisation energy), and in none a value changed by over 0.2 eV or only one search found the ion.", "check_in_a_second_code": "Psi4 1.11 repeated ωB97M-V's single points for 56 small molecules drawn at random, from its own first guess and with no search for the electronic state. Of 99 adiabatic ionisation energies and affinities, 88 agree within 0.02 eV (about 0.2% of an ionisation energy, or 1% of an affinity), and 9 differ by over 0.1 eV. In 8 of those Psi4's total energies are the higher, as they would be if it stopped in a higher state. The median difference is 0.3 meV. ", "doubts": ["Some of these results are doubtful; see the notes after them."], "ionisation": {"vertical_ionisation_energy": {"eV": {"ωB97M-V": 9.24, "PBE0-D3(BJ)": 9.38, "r²SCAN-D4": 9.5, "B2GP-PLYP-D3(BJ)": 9.51, "CCSD(T)": 9.35}, "agreement": "They agree on its sign, and span 0.27 eV (3% of ωB97M-V's).", "of_which_eV": {"spin–orbit": -0.01}}, "adiabatic_ionisation_energy": {"the_ion_is": "rearranged", "eV": {"ωB97M-V": 7.67, "PBE0-D3(BJ)": 7.83, "r²SCAN-D4": 8.07, "B2GP-PLYP-D3(BJ)": 7.98, "CCSD(T)": 7.88}, "agreement": "They agree on its sign, and span 0.40 eV (5% of ωB97M-V's).", "of_which_eV": {"zero-point": 0.0, "spin–orbit": 0.0}}, "the_ion's_relaxation_from_the_neutral's_structure_in_ωB97M-V_eV": -1.58, "the_orbital_that_is_emptied_in_ωB97M-V": {"percent_on": {"Ru 4d": 88, "O 2p": 6}, "rms_radius_Å": 1.3, "without_that_electron_it_is_a": "doublet"}, "notes": ["RuH2(CO)3⁺ has 1 new H–H contact at a bonding distance (0.80 Å).", "A spectrum is unlikely to show the adiabatic value, since that form is so unlike the neutral, and a barrier may lie between them.", "In the search's def2-SVP, the lowest form with the neutral's bonds is a doublet 1.4 eV higher, which may not be a minimum."]}, "attachment": {"vertical_electron_affinity": {"eV": {"ωB97M-V": 1.28, "PBE0-D3(BJ)": 1.43, "r²SCAN-D4": 1.53, "B2GP-PLYP-D3(BJ)": 1.43, "CCSD(T)": 1.35}, "agreement": "They agree on its sign, and span 0.25 eV (20% of ωB97M-V's).", "of_which_eV": {"spin–orbit": 0.0}}, "adiabatic_electron_affinity": {"eV": {"ωB97M-V": 1.54, "PBE0-D3(BJ)": 1.74, "r²SCAN-D4": 1.88, "B2GP-PLYP-D3(BJ)": 1.77, "CCSD(T)": 1.66}, "agreement": "They agree on its sign, and span 0.34 eV (22% of ωB97M-V's).", "of_which_eV": {"zero-point": 0.06, "spin–orbit": 0.0}}, "anion's_vertical_detachment_energy": {"eV": {"ωB97M-V": 1.84, "PBE0-D3(BJ)": 1.97, "r²SCAN-D4": 2.04, "B2GP-PLYP-D3(BJ)": 1.95, "CCSD(T)": 1.85}, "agreement": "They agree on its sign, and span 0.20 eV (11% of ωB97M-V's).", "of_which_eV": {"spin–orbit": 0.0}}, "the_ion's_relaxation_from_the_neutral's_structure_in_ωB97M-V_eV": -0.19, "the_extra_electron's_orbital_in_the_relaxed_anion_in_ωB97M-V": {"percent_on": {"C 2p": 40, "Ru 4d": 19, "O 2p": 15, "H 1s": 12, "Ru 5s": 6, "beyond the free atoms' filled and partly filled shells": 6}, "rms_radius_Å": 2.1, "without_that_electron_it_is_a": "singlet"}}, "breaking": {"a_threshold_is": "The least energy that an electron has to bring, for two parts at rest in their lowest forms. An ion can appear later than that, since no barrier or rate of breaking is calculated, and attachment happens only at the molecule's resonances, which aren't calculated either. A negative threshold means that the step gives out energy. To break a bond into neutrals or an ion pair, an electron usually has to excite the molecule first, which can take several eV more than the energy given. Only the breaks that are listed were calculated, and another, such as one within a ligand or the loss of H2 or HX, may need less.", "breaks": [{"parts": [{"species": "RuH(CO)3", "name": "tricarbonylhydridoruthenium", "spins": {"RuH(CO)3": "doublet", "RuH(CO)3⁺": "singlet", "RuH(CO)3⁻": "singlet"}, "in_ωB97M-V_eV": {"adiabatic ionisation energy": 7.2, "adiabatic electron affinity": 1.95}}, {"species": "H", "name": "hydrogen atom", "spins": {"H": "doublet", "H⁺": "singlet", "H⁻": "singlet"}, "in_ωB97M-V_eV": {"adiabatic ionisation energy": 13.45, "adiabatic electron affinity": 0.76}}], "thresholds": [{"bond dissociation energy at 0 K": "RuH2(CO)3 → RuH(CO)3 + H", "eV": {"ωB97M-V": 2.88, "PBE0-D3(BJ)": 2.8, "r²SCAN-D4": 2.91, "B2GP-PLYP-D3(BJ)": 2.94, "CCSD(T)": 3.01}, "agreement": "They agree on its sign, and span 0.21 eV (7% of ωB97M-V's).", "of_which_eV": {"zero-point": -0.25, "spin–orbit": -0.01}}, {"dissociative ionisation": "e⁻ + RuH2(CO)3 → RuH(CO)3⁺ + H + 2 e⁻", "eV": {"ωB97M-V": 10.08, "PBE0-D3(BJ)": 10.15, "r²SCAN-D4": 10.34, "B2GP-PLYP-D3(BJ)": 10.23, "CCSD(T)": 10.18}, "agreement": "They agree on its sign, and span 0.26 eV (3% of ωB97M-V's).", "of_which_eV": {"zero-point": -0.18, "spin–orbit": 0.0}, "dissociation_energy_of_RuH2(CO)3⁺_into_these_in_ωB97M-V_eV": 2.41}, {"dissociative ionisation": "e⁻ + RuH2(CO)3 → RuH(CO)3 + H⁺ + 2 e⁻", "eV": {"ωB97M-V": 16.33, "PBE0-D3(BJ)": 16.43, "r²SCAN-D4": 16.52, "B2GP-PLYP-D3(BJ)": 16.52, "CCSD(T)": 16.61}, "agreement": "They agree on its sign, and span 0.28 eV (2% of ωB97M-V's).", "of_which_eV": {"zero-point": -0.25, "spin–orbit": -0.01}, "dissociation_energy_of_RuH2(CO)3⁺_into_these_in_ωB97M-V_eV": 8.66}, {"dissociative attachment": "e⁻ + RuH2(CO)3 → RuH(CO)3⁻ + H", "eV": {"ωB97M-V": 0.93, "PBE0-D3(BJ)": 0.6, "r²SCAN-D4": 0.5, "B2GP-PLYP-D3(BJ)": 0.28, "CCSD(T)": 0.65}, "agreement": "They agree on its sign, and span 0.65 eV (70% of ωB97M-V's).", "of_which_eV": {"zero-point": -0.27, "spin–orbit": 0.0}, "dissociation_energy_of_RuH2(CO)3⁻_into_these_in_ωB97M-V_eV": 2.47}, {"dissociative attachment": "e⁻ + RuH2(CO)3 → RuH(CO)3 + H⁻", "eV": {"ωB97M-V": 2.11, "PBE0-D3(BJ)": 2.21, "r²SCAN-D4": 2.23, "B2GP-PLYP-D3(BJ)": 2.43, "CCSD(T)": 2.29}, "agreement": "They agree on its sign, and span 0.32 eV (15% of ωB97M-V's).", "of_which_eV": {"zero-point": -0.25, "spin–orbit": -0.01}, "dissociation_energy_of_RuH2(CO)3⁻_into_these_in_ωB97M-V_eV": 3.65}, {"ion pair": "e⁻ + RuH2(CO)3 → RuH(CO)3⁺ + H⁻ + e⁻", "eV": {"ωB97M-V": 9.31, "PBE0-D3(BJ)": 9.56, "r²SCAN-D4": 9.66, "B2GP-PLYP-D3(BJ)": 9.72, "CCSD(T)": 9.46}, "agreement": "They agree on its sign, and span 0.41 eV (4% of ωB97M-V's).", "of_which_eV": {"zero-point": -0.18, "spin–orbit": 0.0}}]}, {"parts": [{"species": "RuH2(CO)2", "name": "dicarbonyldihydridoruthenium", "spins": {"RuH2(CO)2": "singlet", "RuH2(CO)2⁺": "doublet", "RuH2(CO)2⁻": "doublet"}, "in_ωB97M-V_eV": {"adiabatic ionisation energy, to RuH2(CO)2⁺ (rearranged)": 7.95, "adiabatic electron affinity": 1.4}, "notes": ["RuH2(CO)2⁺ has 1 new H–H contact at a bonding distance (0.93 Å).", "In the search's def2-SVP, the lowest form with the neutral's bonds is a doublet 0.7 eV higher, which may not be a minimum."]}, {"species": "CO", "name": "carbon monoxide", "spins": {"CO": "singlet", "CO⁺": "doublet"}, "in_ωB97M-V_eV": {"adiabatic ionisation energy": 14.21}, "notes": ["No form of CO⁻ was found that holds its electron and lies less than 1 eV above CO, in ωB97X-D3(BJ) and without zero-point energy."]}], "thresholds": [{"bond dissociation energy at 0 K": "RuH2(CO)3 → RuH2(CO)2 + CO", "eV": {"ωB97M-V": 1.48, "PBE0-D3(BJ)": 1.7, "r²SCAN-D4": 1.79, "B2GP-PLYP-D3(BJ)": 1.71, "CCSD(T)": 1.55}, "agreement": "They agree on its sign, and span 0.31 eV (21% of ωB97M-V's).", "of_which_eV": {"zero-point": -0.1, "spin–orbit": 0.0}}, {"dissociative ionisation": "e⁻ + RuH2(CO)3 → RuH2(CO)2⁺ (rearranged) + CO + 2 e⁻", "eV": {"ωB97M-V": 9.43, "PBE0-D3(BJ)": 9.87, "r²SCAN-D4": 10.2, "B2GP-PLYP-D3(BJ)": 10.05, "CCSD(T)": 9.81}, "agreement": "They agree on its sign, and span 0.77 eV (8% of ωB97M-V's).", "of_which_eV": {"zero-point": -0.11, "spin–orbit": 0.0}, "dissociation_energy_of_RuH2(CO)3⁺_into_these_in_ωB97M-V_eV": 1.76}, {"dissociative ionisation": "e⁻ + RuH2(CO)3 → RuH2(CO)2 + CO⁺ + 2 e⁻", "eV": {"ωB97M-V": 15.69, "PBE0-D3(BJ)": 15.68, "r²SCAN-D4": 15.62, "B2GP-PLYP-D3(BJ)": 15.73, "CCSD(T)": 15.55}, "agreement": "They agree on its sign, and span 0.18 eV (1% of ωB97M-V's).", "of_which_eV": {"zero-point": -0.09, "spin–orbit": 0.0}, "dissociation_energy_of_RuH2(CO)3⁺_into_these_in_ωB97M-V_eV": 8.03}, {"dissociative attachment": "e⁻ + RuH2(CO)3 → RuH2(CO)2⁻ + CO", "eV": {"ωB97M-V": 0.07, "PBE0-D3(BJ)": 0.2, "r²SCAN-D4": 0.19, "B2GP-PLYP-D3(BJ)": 0.14, "CCSD(T)": 0.08}, "agreement": "They agree on its sign, and span 0.13 eV (186% of ωB97M-V's).", "of_which_eV": {"zero-point": -0.19, "spin–orbit": -0.01}, "dissociation_energy_of_RuH2(CO)3⁻_into_these_in_ωB97M-V_eV": 1.61}, {"ion pair": "e⁻ + RuH2(CO)3 → RuH2(CO)2⁻ + CO⁺ + e⁻", "eV": {"ωB97M-V": 14.29, "PBE0-D3(BJ)": 14.18, "r²SCAN-D4": 14.03, "B2GP-PLYP-D3(BJ)": 14.16, "CCSD(T)": 14.08}, "agreement": "They agree on its sign, and span 0.26 eV (2% of ωB97M-V's).", "of_which_eV": {"zero-point": -0.19, "spin–orbit": -0.01}}]}], "notes": ["In ωB97M-V the lowest dissociative ionisation here is e⁻ + RuH2(CO)3 → RuH2(CO)2⁺ (rearranged) + CO + 2 e⁻, at 9.43 eV. It's the lowest in the other methods too.", "Of the thresholds given, the lowest whose ion keeps its own bonds is e⁻ + RuH2(CO)3 → RuH(CO)3⁺ + H + 2 e⁻, at 10.08 eV.", "In ωB97M-V the lowest dissociative attachment here is e⁻ + RuH2(CO)3 → RuH2(CO)2⁻ + CO, at 0.07 eV. It's the lowest in the other methods too."]}, "structures": [{"species": "RuH2(CO)3", "spin": "singlet", "in_ωB97X-D3(BJ)": {"parts": [{"part": "Ru", "count": 1, "Hirshfeld_charge_e": 0.23}, {"part": "H", "count": 1, "distances_Å": {"Ru–H": 1.645}, "Hirshfeld_charge_e": -0.11}, {"part": "H", "count": 1, "distances_Å": {"Ru–H": 1.54}, "Hirshfeld_charge_e": -0.04}, {"part": "CO", "count": 1, "distances_Å": {"Ru–C": 1.952}, "Hirshfeld_charge_e": -0.05}, {"part": "CO", "count": 2, "distances_Å": {"Ru–C": 1.934}, "Hirshfeld_charge_e": -0.01}], "angles_degrees": {"C–Ru–C": [97, 160], "C–Ru–H": [82, 84, 88, 175], "H–Ru–H": [87]}, "zero_point_energy_eV": 1.114, "atoms_Å": "Ru 0.000 0.000 0.000; H 1.428 0.546 -0.606; H -0.633 0.375 -1.353; C -1.764 -0.608 0.574; O -2.820 -0.939 0.832; C -0.237 1.876 0.402; O -0.353 2.998 0.521; C 0.533 -1.612 -0.926; O 0.858 -2.488 -1.568"}}, {"species": "RuH2(CO)3⁺", "spin": "doublet", "⟨S²⟩_in_ωB97M-V": 0.75, "spins_relaxed": ["doublet", "quartet"], "starts_relaxed": {"by the learned potential": 26, "by DFT": 4}, "in_ωB97X-D3(BJ)": {"parts": [{"part": "Ru", "count": 1, "Hirshfeld_charge_e": 0.42, "Hirshfeld_spin": 0.97}, {"part": "H", "count": 2, "distances_Å": {"Ru–H": 1.837}, "Hirshfeld_charge_e": 0.07, "Hirshfeld_spin": 0.01}, {"part": "CO", "count": 2, "distances_Å": {"Ru–C": 2.002}, "Hirshfeld_charge_e": 0.15, "Hirshfeld_spin": 0.01}, {"part": "CO", "count": 1, "distances_Å": {"Ru–C": 1.95}, "Hirshfeld_charge_e": 0.14, "Hirshfeld_spin": 0.01}], "angles_degrees": {"C–Ru–C": [90, 180], "C–Ru–H": [90, 167], "H–Ru–H": [25]}, "zero_point_energy_eV": 1.119, "atoms_Å": "Ru 0.000 0.000 0.000; H -0.407 -1.695 -0.578; H -1.056 -1.276 -0.793; C 0.831 0.402 -1.777; O 1.299 0.634 -2.769; C 0.796 1.616 0.746; O 1.253 2.547 1.176; C -0.836 -0.412 1.772; O -1.300 -0.636 2.768"}}, {"species": "RuH2(CO)3⁻", "spin": "doublet", "⟨S²⟩_in_ωB97M-V": 0.76, "starts_relaxed": {"by the learned potential": 23, "by DFT": 3}, "in_ωB97X-D3(BJ)": {"parts": [{"part": "Ru", "count": 1, "Hirshfeld_charge_e": 0.01, "Hirshfeld_spin": 0.4}, {"part": "H", "count": 1, "distances_Å": {"Ru–H": 1.67}, "Hirshfeld_charge_e": -0.15, "Hirshfeld_spin": 0.01}, {"part": "H", "count": 1, "distances_Å": {"Ru–H": 1.594}, "Hirshfeld_charge_e": -0.12, "Hirshfeld_spin": 0.04}, {"part": "CO", "count": 1, "distances_Å": {"Ru–C": 1.898}, "Hirshfeld_charge_e": -0.25, "Hirshfeld_spin": 0.1}, {"part": "CO", "count": 2, "distances_Å": {"Ru–C": 1.908}, "Hirshfeld_charge_e": -0.25, "Hirshfeld_spin": 0.23}], "angles_degrees": {"C–Ru–C": [98, 163], "C–Ru–H": [82, 91, 92, 176], "H–Ru–H": [86]}, "zero_point_energy_eV": 1.053, "atoms_Å": "Ru 0.000 0.000 0.000; H 1.422 0.569 -0.665; H -0.673 0.384 -1.394; C -1.669 -0.620 0.656; O -2.711 -0.982 1.001; C -0.113 1.794 0.638; O -0.150 2.907 0.945; C 0.650 -1.660 -0.679; O 1.071 -2.620 -1.164"}}], "notes_on_the_results": {"doubts": ["ωB97M-V is 0.38 eV from CCSD(T) for e⁻ + RuH2(CO)3 → RuH2(CO)2⁺ (rearranged) + CO + 2 e⁻, so the main value is unsure."]}, "run_times": ["ωB97X-D3(BJ) relaxations of a neutral species, with its vibrations, and its single points in four functionals and with spin–orbit coupling, and its ions at that structure, its Hartree–Fock orbitals and its dipole in small fields, in PySCF, 2 runs (8 to 9 atoms): 635 to 1,650 s each on 8 vCPUs (AMD EPYC).", "CCSD(T) in a quadruple-zeta basis, in PySCF, 12 runs (8 to 9 atoms): 396 to 3,341 s each on 32 vCPUs (AMD EPYC, Intel Xeon).", "search over the ions' shapes, conformers and spins, with the learned potential OrbMol-v2, 3 runs (7 to 9 atoms): 40 to 48 s each on 4 vCPUs (AMD EPYC, Intel Xeon).", "ωB97X-D3(BJ) relaxations of a cation, with its vibrations, and its single points in four functionals and with spin–orbit coupling, in PySCF, 2 runs (8 to 9 atoms): 894 to 1,268 s each on 8 vCPUs (AMD EPYC).", "ωB97X-D3(BJ) relaxations of an anion, with its vibrations, and its single points in four functionals and with spin–orbit coupling, in PySCF, 2 runs (8 to 9 atoms): 1,087 to 2,077 s each on 8 vCPUs (AMD EPYC).", "search over shapes, conformers and spins, with the learned potential OrbMol-v2, 2 runs (7 to 8 atoms): 22 to 42 s each on 4 vCPUs (AMD EPYC, Intel Xeon).", "ωB97X-D3(BJ) relaxations of a neutral species, with its vibrations, and its single points in four functionals and with spin–orbit coupling, and its ions at that structure, its Hartree–Fock orbitals and its dipole in small fields, in PySCF, 3 runs (1 to 7 atoms): 6 to 1,313 s each on 4 vCPUs (AMD EPYC).", "CCSD(T) in a quadruple-zeta basis, in PySCF, 5 runs (1 to 2 atoms): 4 to 11 s each on 4 vCPUs (AMD EPYC).", "ωB97X-D3(BJ) relaxations of a cation, with its vibrations, and its single points in four functionals and with spin–orbit coupling, in PySCF, 3 runs (1 to 7 atoms): 4 to 663 s each on 4 vCPUs (AMD EPYC).", "ωB97X-D3(BJ) relaxations of an anion, with its vibrations, and its single points in four functionals and with spin–orbit coupling, in PySCF, 2 runs (1 to 7 atoms): 4 to 1,111 s each on 4 vCPUs (AMD EPYC, Intel Xeon).", "CCSD(T) in a quadruple-zeta basis, in PySCF, 6 runs (7 atoms): 169 to 1,654 s each on 16 vCPUs (AMD EPYC, Intel Xeon).", "ωB97X-D3(BJ) relaxations of an anion, in PySCF (2 atoms): 14 s on 4 vCPUs (AMD EPYC)."]}